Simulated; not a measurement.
{"formula": "Y2CTe", "space_group": "R3m", "property": "orbital make-up of the electronic states", "method": {"name": "r²SCAN, with Löwdin's projections of the states", "program": "our DFT code", "known_error": "In our tests on 61 crystals, our DFT code and VASP agreed within 0.05 eV on a centre and 1 point on a share nine times in ten, but another choice of orbitals often changes a share by 10 to 60% of itself, and typically moves a centre by 0.1 eV, or by 0.3 for an early metal's d and 0.7 for a metal's p."}, "notes": ["Our DFT code projects the states on free atoms' orbitals, made orthogonal by Löwdin's method, and our own script averages over energy, so counts and shares are approximate.", "A shell's centre is the mean energy of the middle 80% of its filled states, over all its element's atoms, and its marks are the means around their 10% and 90% points. Its count includes its share of the bonds, so a formally empty shell has one too.", "Energies are from the Fermi level, and states are counted down to −17 eV. A shell may have gaps between its marks, so its centre is a mean and needn't be a level. Weight in a distant band can pull a mark far out, and the centre too.", "Densities of states are of both spins, and are converged to about 5%, except beside narrow peaks and in dips. Those at the Fermi level are averaged over about 0.1 eV, so beside a steep edge they take in its tail.", "The rest of the states lies in shells that aren't named, such as most elements' outer s, or in no orbital, as between the atoms. Most metals' empty p shells aren't projected on, so their neighbours' counts and shares take in part of that weight.", "The d shell of Y is wide enough to take in part of the neighbours' states, so its weight in the filled states and at the Fermi level can be too high.", "These states are calculated without spin–orbit coupling, which would split Te 5p."], "caution": "The crystal's structure or ground state is in some doubt; see the notes after the results.", "structure": {"cell": {"a": 3.83, "c": 21.195}, "sites": [["Y", "3a", 0, 0, 0], ["Y", "3a", 0, 0, 0.2087], ["C", "3a", 0, 0, 0.6028], ["Te", "3a", 0, 0, 0.7711]], "relaxed_in": "r²SCAN", "starting_structure": "a calculated one from the Alexandria database"}, "values": {"filled_shells": {"Y 4d": {"electrons_per_atom": 1.9, "centre_eV": null, "lower_mark_eV": null, "upper_mark_eV": -1.0}, "C 2p": {"electrons_per_atom": 3.4, "centre_eV": -1.52, "lower_mark_eV": -2.6, "upper_mark_eV": -0.9}, "Te 5s": {"electrons_per_atom": 1.6, "centre_eV": -11.28, "lower_mark_eV": -11.9, "upper_mark_eV": -9.9}, "Te 5p": {"electrons_per_atom": 4.6, "centre_eV": -2.85, "lower_mark_eV": null, "upper_mark_eV": -0.9}}, "states_at_the_fermi_level_per_eV_per_atom": 0.039, "mean_states_per_eV_per_atom_in_ranges_from_the_fermi_level": {"−1.5 to 0 eV": 0.7, "−0.3 to 0 eV": 0.051, "0 to 0.3 eV": 0.083, "0 to 1.5 eV": 0.3}, "shares_at_the_fermi_level_percent": {"Y 4d": 60, "Te 5p": 30, "C 2p": 7, "the rest": 3}, "states_at_the_fermi_level_per_eV_per_atom_of_its_element": {"Y 4d": 0.047, "C 2p": 0.01, "Te 5s": 0.0, "Te 5p": 0.046}}, "ground_state": {"method": "r²SCAN", "program": "our DFT code", "energy_above_hull_meV_per_atom": 53, "magnetic_order": "none"}, "notes_on_the_results": {"notes": ["Part of Y 4d lies far down, among the s bands, which pull its lower mark down to −8.9 eV, and can pull its centre too, which comes out at −2.71 eV, so neither is given as a value.", "Part of Te 5p lies far down, among the s bands, which pull its lower mark down to −4.4 eV, so that isn't given as a value.", "Within 1.5 eV of the Fermi level the density of states, per eV and atom and averaged over about 0.1 eV, is highest (1.55) at −0.95 eV. It stays above half of that from −2.28 to −0.83 eV, which reaches beyond those 1.5 eV. Within 1.5 eV of the Fermi level it is lowest (0.029) at −0.05 eV.", "The remaining notes are on the crystal's structure and ground state.", "The crystal lies 53 meV per atom above another structure of this formula, one from OQMD in space group P6_3/mmc.", "The ground state's bands, in r²SCAN, touch or overlap only slightly, and that functional can close a real gap.", "Spin–orbit coupling takes the ground state's density of states at the Fermi level from 0.04 to 0.07 per eV per atom."]}, "run_times": {"this_property": ["Our DFT code, r²SCAN single point with density of states (4 atoms, 11×11×11 k-mesh, 20×20×20 k-mesh for the density of states): 43 s on 16 vCPUs (Intel Xeon)."]}}